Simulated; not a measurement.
{"formula": "CsNa4Br5", "space_group": "C2/m", "property": "spin–orbit splittings at the band edges", "method": {"name": "r²SCAN with spin–orbit coupling", "program": "dft", "known_error": "In our tests on 11 semiconductors with no atom heavier than tellurium, r²SCAN's split-off energies were typically 5% under the measured ones (in Carrier and Wei, arXiv:cond-mat/0403409), while its gaps are usually too narrow, and its spin splittings have had only one test against measurement (Sakano et al., arXiv:1205.3005)."}, "notes": ["The bands, and so the gap, were made self-consistent with spin–orbit coupling, with no atom moved.", "The crystal has an inversion, which with time reversal keeps every level twofold, so no band's spins are split.", "The remaining notes are on the crystal's structure and ground state.", "The gap of a halide in r²SCAN+rVV10 is typically 25 to 35% too narrow, by our tests."], "caution": "Some of these results are doubtful; see the notes after them.", "values": {"r²SCAN_gap_without_the_coupling_eV": 4.7, "r²SCAN_gap_with_the_coupling_eV": 4.55, "valence_top_at": "Γ", "conduction_bottom_at": "Γ", "valence_spin_splitting_meV": 0, "valence_spin_splitting_coefficient_α_eV_Å": 0, "conduction_spin_splitting_meV": 0, "conduction_spin_splitting_coefficient_α_eV_Å": 0}, "structure": {"cell": {"a": 14.057, "b": 4.269, "c": 11.438, "beta": 118.1}, "sites": [["Cs", "2a", 0, 0, 0], ["Na", "4i", 0.1878, 0, 0.7551], ["Na", "4i", 0.4039, 0, 0.5951], ["Br", "2c", 0, 0, 0.5], ["Br", "4i", 0.2074, 0, 0.3288], ["Br", "4i", 0.3903, 0, 0.1462]], "relaxed_in": "r²SCAN+rVV10", "starting_structure": "a calculated one from the Alexandria database"}, "ground_state": {"method": "r²SCAN+rVV10", "program": "dft", "energy_above_hull_meV_per_atom": 54, "magnetic_order": "none"}, "notes_on_the_results": {"notes": ["Without the coupling, the valence edge at Γ has three levels within 45 meV. With it, the second pair of levels there lies 28 meV lower than the first, and the third 312 meV lower. The closest fit to one threefold level has a split-off energy of 296 meV. That doesn't count as a value, since without the coupling another level lies only 246 meV beyond them, and may be among those pairs.", "Without the coupling, the conduction edge isn't a threefold level that lies clear of the other bands, so it gets no split-off energy."]}, "run_times": {"this_property": ["r²SCAN single point, 2 runs (10 atoms): 6 s (36 k-points) and 11 s (135 k-points) on 4 vCPUs (Intel Xeon).", "r²SCAN single point with band energies (10 atoms, 36 k-points, bands at 83 k-points): 8 s on 16 vCPUs (Intel Xeon).", "r²SCAN single point with band energies (10 atoms, 36 k-points, bands at 5 k-points): 6 s on 4 vCPUs (Intel Xeon).", "r²SCAN+SOC single point with band energies (10 atoms, 36 k-points, with a search for the band edges over many further k-points): 14 s on 16 vCPUs (Intel Xeon).", "Together these used 7.4 vCPU-minutes."]}}